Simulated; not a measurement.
{"formula": "Rh5Be6Zn", "space_group": "Immm", "property": "optical response and colour of a metal", "method": {"name": "r²SCAN", "program": "dft", "known_error": "In our tests on 21 metals, its reflectance near 633 nm missed the measured one by 4 percentage points in the median, but by 19 to 28 in copper, TiN and AuAl₂, and in an earlier test by 38 in VN."}, "notes": ["The spectrum is that of independent particles, without local fields or spin–orbit coupling. The free electrons' damping isn't calculated, but taken as 0.1 eV. The transitions between bands are smeared by 0.1 eV, and their lifetimes, which would smooth peaks and dips, are left out.", "A reflectance is a flat surface's at normal incidence, and the colour is that of its mirror reflection in daylight. They and ε are means over polarisations. The film is free-standing and has that mean ε, and the sunlight is AM1.5G. The sphere is far smaller than the wavelength, and a value for a range is a mean over photon energy.", "The lowest plasmon is taken as the first energy at which ε₁ rises through zero with an ε₂ under 2, or under 5 if that zero is sharp. The strongest peak of energy loss can lie far higher. Over 8 eV ε₁ often grazes zero, so the plasmon can be many eV wide, and another zero could have counted. Its energy hasn't been tested against measurement."], "values": {"unscreened_plasma_energy_of_free_electrons_eV": 5.09, "least_unscreened_plasma_energy_over_polarisations_eV": 4.58, "polarisation_of_plasmon_and_onset": "along a", "lowest_plasmon_eV": 22.56, "interband_onset_eV": null, "reflectance_percent": {"450 nm": 52, "550 nm": 51, "633 nm": 51, "650 nm": 51}, "permittivity_at_633_nm": {"ε1": 0.92, "ε2": 18}, "interband_ε2": {"0.5 eV": 65, "0.75 eV": 40, "1 eV": 25, "1.25 eV": 20, "1.5 eV": 17, "2 eV": 18, "3 eV": 14, "5 eV": 6.2}, "colour_CIELAB": {"L*": 77, "a*": 0, "b*": -1, "C*": 1}, "sunlight_absorbed_by_an_opaque_piece_percent": 40, "daylight_through_a_10_nm_film_percent": 25, "width_of_hyperbolic_range_eV": 0.0, "absorption_of_a_small_sphere_in_water_um2_per_um3": {"400 to 700 nm": 15, "700 to 1350 nm": 6.6}, "mean_interband_ε2_from_800_to_2500_nm": 30}, "structure": {"cell": {"a": 3.899, "b": 5.603, "c": 11.591}, "sites": [["Rh", "2a", 0, 0, 0], ["Rh", "4i", 0, 0, 0.3506], ["Rh", "4j", 0.5, 0, 0.1712], ["Be", "4h", 0, 0.2829, 0.5], ["Be", "8l", 0, 0.233, 0.1756], ["Zn", "2d", 0.5, 0, 0.5]], "relaxed_in": "r²SCAN", "starting_structure": "a calculated one from the Alexandria database"}, "ground_state": {"method": "r²SCAN", "program": "dft", "energy_above_hull_meV_per_atom": 0, "magnetic_order": "none"}, "notes_on_the_results": {"notes": ["The free electrons' plasma energy is 5.09 eV (5.9 along a, 4.7 along b and 4.6 along c). The plasmon is given for light polarised along a, where the crystal conducts best. That polarisation's ε₁ first rises through zero at 2.08 eV, but with an ε₂ of 16 that is too damped to count as a plasmon. The lowest zero that is sharp, or has little loss, is the plasmon at 22.56 eV.", "For light polarised along a, the ε₂ of the transitions between bands is already over 1 at 0.3 eV, the lowest energy that is looked at, so no onset is given. A clear window, in which it stays under 1 just above the plasmon, is looked for only where the plasmon lies under 5 eV.", "At 633 nm, by axis, ε is −0.76 + 15i along a, 2.7 + 21i along b and 0.78 + 18i along c. Depending on the polarisation, it reflects 50% along a, 52% along b and 51% along c, a contrast of 2 points.", "The absorption of a small sphere of it in water has no strong, clear peak between 0.5 and 5 eV, but rises to 68 μm² per μm³ by 5 eV. The sphere's plasmon needs ε₁ near −3.5 and a small ε₂.", "From 4.62 eV to 5.31 eV, ε₁ is negative for one polarisation and positive for another, and that is the widest of several such stretches. But to count as hyperbolic it has to be larger in size than ε₂ in both, and no such range is 0.05 eV wide. Within that stretch it comes nearest at 5.22 eV, where ε is −0.36 + 5.2i along a, −0.16 + 5.9i along b and 0.42 + 6.2i along c."]}, "run_times": {"this_property": ["r²SCAN single point with independent-particle optics (12 atoms, 480 k-points, 240-point k-mesh for the optics, 124 bands, k·p interpolation between the k-points): 1.8 min on 4 vCPUs (Intel Xeon)."]}}